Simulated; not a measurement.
{"formula": "Ba2CaF6", "space_group": "Immm", "property": "point defect", "of": {"defect": "F vacancy", "site": ["F", "4h", 0, 0.278, 0.5]}, "method": {"name": "r²SCAN supercell at one k-point, searched from several starting structures in PBEsol, corrected for its size, and set against HSE06's band edges", "program": "VASP 6.6.1, with our DFT code for the band edges and the permittivity, and pydefect 0.10.1 for the correction", "known_error": "Seven anion vacancies' levels were 0.6 eV from measured ones on average; formation energies were 0.5 eV off for Schottky and Frenkel pairs, nearly all in halides, and a like calculation of neutral oxygen vacancies was 0.8 eV off."}, "notes": ["Charges from +1 to −3 were calculated, in a supercell of 72 atoms whose images lie 10.3 Å apart. There, at one mean-value k-point, away from Γ, VASP relaxed twelve defect structures with PBEsol, and then, with r²SCAN, the best at each charge that the defect held. A relaxation stops, often at its first step in the second functional, once it is predicted to gain under 4 meV more in the first or 8 meV in the second, and that gain is counted. One that runs out of steps may have up to 50 meV left. The size correction (after Kumagai and Oba) uses a static permittivity of 7.6 to 11.1 by axis. Of two sites it is on the one that is lowest at a charge of +1, by 0.40 eV in PBEsol. Its other charges were started only there, and on another site its levels may differ.", "The remaining notes are on the crystal's structure and ground state.", "The gap of a halide in r²SCAN is typically 25 to 35% too narrow, by our tests."], "caution": "Some of these results are doubtful; see the notes after them.", "structure": {"cell": {"a": 4.219, "b": 5.993, "c": 12.493}, "sites": [["Ba", "4i", 0, 0, 0.3368], ["Ca", "2a", 0, 0, 0], ["F", "4h", 0, 0.278, 0.5], ["F", "8l", 0, 0.2347, 0.1536]], "relaxed_in": "r²SCAN", "starting_structure": "a calculated one from the Alexandria database"}, "values": {"host_band_gap_eV": 8.66, "stable_charges": [1, 0, -1], "further_charges_may_be_stable": true, "transition_levels": [{"charges": "+1/0", "above_valence_band_eV": 7.36, "below_conduction_band_eV": 1.3}, {"charges": "0/-1", "above_valence_band_eV": 8.28, "below_conduction_band_eV": 0.38}], "formation_energy_with_fermi_level_at_valence_band_top_eV": {"+1": -6.92, "0": 0.44, "-1": 8.72}, "formation_energy_with_fermi_level_in_mid_gap_eV": -2.59, "growth_for_these_energies": {"favours_the_defect": "most", "chemical_potentials_from_elements_at_0_K_eV": {"F": -6.28}, "in_equilibrium_with": ["the phases into which the crystal would decompose, in its place", "elemental Ba", "solid BaF₂ from the Materials Project"]}, "opposite_growth": {"chemical_potentials_from_elements_at_0_K_eV": {"F": -1.09}, "in_equilibrium_with": ["the phases into which the crystal would decompose, in its place", "F₂ gas at 1000 K and 1 bar"], "adds_to_formation_energy_eV": 5.19}, "unpaired_electrons": {"+1": 0, "0": 1, "-1": 0}, "capture_of_a_carrier": {"charge_before": 0, "captures": "hole", "zero_phonon_line_eV": 7.36, "relaxation_energy_eV": 1.57, "mean_phonon_energy_meV": 33, "huang_rhys_factor": 47.0, "classical_barrier_to_nonradiative_capture_eV": 5.33, "emission_peak_if_radiative_eV": 5.79, "emission_width_at_300_K_eV": 0.72}}, "ground_state": {"method": "r²SCAN", "program": "our DFT code", "energy_above_hull_meV_per_atom": 43, "magnetic_order": "none"}, "notes_on_the_results": {"notes": ["Aligned by the mean electrostatic potential, HSE06's valence-band top lies 1.02 eV below r²SCAN's, and its conduction-band bottom 0.39 eV above r²SCAN's, whose gap is 7.25 eV with the supercell's settings. Unless it is said below, a deep level stays put while those edges move, so its depth changes by that edge's shift.", "At a charge of +1, its 2 nearest Ca (at first 2.49 Å away) move about 0.25 Å outwards, its 2 nearest Ba (at first 2.63 Å away) move about 0.1 Å outwards, and its 5 nearest F (at first 2.66 to 2.85 Å away) move about 0.25 Å inwards. At a charge of 0, with one unpaired electron and 54% of the atoms' spin on two Ba, its 2 nearest Ca (at first 2.49 Å away) move about 0.1 Å outwards, its 2 nearest Ba (at first 2.63 Å away) move by under 0.05 Å on average, and its 5 nearest F (at first 2.66 to 2.85 Å away) move by under 0.05 Å on average. At a charge of −1, its 2 nearest Ca (at first 2.49 Å away) move by under 0.05 Å on average, its 2 nearest Ba (at first 2.63 Å away) move about 0.05 Å inwards, and its 5 nearest F (at first 2.66 to 2.85 Å away) move about 0.1 Å outwards. At a charge of −2, with one unpaired electron and 38% of the atoms' spin on two Ba, its 2 nearest Ca (at first 2.49 Å away) move by under 0.05 Å on average, its 2 nearest Ba (at first 2.63 Å away) move about 0.15 Å inwards, and its 5 nearest F (at first 2.66 to 2.85 Å away) move about 0.1 Å outwards.", "These energies put the crystal 43 meV per atom above its competing phases of other formulas, so it is taken as level with them, which narrows the chemical potentials' range or fixes them.", "At a charge of 0 the defect can capture a hole from the valence-band top, which frees 7.36 eV. The atoms then move, by 4.0 amu^½ Å in mass-weighted distance, and give 1.57 eV to phonons, so the emission peaks at 5.79 eV. Of that relaxation, 0.57 eV is the correction for the cell's size, mostly for the ions' polarisation beyond it. The motion and its forces are only those within the cell. By the forces that set off that motion, the phonons' mean energy is 33 meV, and so the Huang–Rhys factor is 47. That makes the band 0.54 eV wide at half its height in the cold, and 0.72 eV at 300 K. The two states' parabolas cross 5.3 eV up, which is the classical barrier to capture without light. Any error in HSE06's gap passes into these energies. Stiff modes rule the phonons' mean energy, so the Huang–Rhys factor is a lower bound. The hole is taken from its band's edge, though by this method it first traps itself in this crystal, by 2.13 eV, which would lower the zero-phonon line by as much. In our tests in GaN, this method's emission peaks were 0.15 to 0.9 eV too low.", "At a charge of −2 the defect has more electrons than its kind usually holds. The extra electrons may be trapped on the host's atoms beside it, and no run shows whether they would be lower if trapped far away.", "A charge more negative than −1 would be unusual for this defect, and isn't counted. Whether a charge more negative than −1 is stable isn't known, since that turns on an energy that this method can't give.", "These numbers aren't settled, and are only for information. With the Fermi level at the valence-band top, the formation energy came out at 17.25 eV at a charge of −2 and 26.23 eV at −3. Counted from the valence-band top, the runs put the level (−1/−2) at 8.54 eV.", "F₂ is taken as no richer than at 1000 K and 1 bar, and all else is at 0 K. With the Fermi level less than 6.92 eV above the valence-band top its energy is below zero, so it would form until it had pushed the Fermi level back.", "The level (0/−1) lies inside r²SCAN's own conduction band, and would leave the gap if it moved with that edge to HSE06's. By this method, the last electron at a charge of −1 is bound hardly more deeply, if at all, than one that traps itself in the perfect crystal, which gains perhaps 0.68 eV with its self-interaction avoided. So it may belong or pass to the host, and that charge may not be stable. HSE06 often makes so wide a gap too narrow, by a few tenths of an eV or, in the widest, by over 2 eV, so levels may lie further from one edge or both than is given, and one just inside the true gap may be missed. The edges' error also passes into the formation energies of charged states, and of those with a shallow or localised carrier."]}, "run_times": {"this_property": ["Our DFT code, r²SCAN single point (9 atoms, 64 k-points): 6 s on 4 vCPUs (Intel Xeon).", "Our DFT code, HSE06 single point with band energies (9 atoms, 48 k-points, bands at 5 k-points): 29 s on 16 vCPUs (AMD EPYC).", "Our DFT code, r²SCAN single point with band energies (9 atoms, 135 k-points, bands at 4 k-points): 9 s on 4 vCPUs (Intel Xeon).", "Our DFT code, r²SCAN DFPT Γ-point phonons, permittivity and Born charges with their ground state (9 atoms, 64 k-points, further k-points of its own for the field's response): 17 s on 16 vCPUs (AMD EPYC).", "pydefect, finite-size charge corrections, 16 runs: 2 to 3 s each on 4 vCPUs, summing to 39 s.", "Its runs, timed or not, include those on the perfect crystal, and any on an element, but not those behind its hull of competing phases."]}}